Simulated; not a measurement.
{"formula": "La2NiGa12", "space_group": "P4/nbm", "property": "surface energy and work function", "of": {"face": "(1 0 2)", "termination": "Ga, with 2 Ga at 1.75 Å, Ga at 1.91 Å, 2 Ga at 2.17 Å, Ga at 2.39 Å, La2Ni at 2.58 Å and 2 Ga at 2.99 Å beneath it as cut"}, "method": {"name": "r²SCAN on a slab", "program": "dft", "known_error": "In our r²SCAN tests, work functions were 0.2 eV too low on average and up to 0.7 (37 faces of 16 crystals), and five elements' mean surface energies within 21% of measurement; compounds' are untested."}, "notes": ["The slab has no spin, so any moment that Ni would take up at the face is left out.", "The surface stress is rough: in our test on one face of a metal, it went from 0.8 to 1.9 N/m with the mesh and the thickness.", "The cut isn't flat, but goes round some atoms.", "The slab is bare and stoichiometric. A learned potential (PET-OMat) chose its cut and starting positions, from which r²SCAN relaxed it, with its middle held. A reconstruction may have been missed, and no other thickness was tried."], "caution": "Some of these results are doubtful; see the notes after them.", "structure": {"origin_choice": 2, "cell": {"a": 6.066, "c": 15.443}, "sites": [["La", "4h", 0.75, 0.25, 0.2427], ["Ni", "2c", 0.75, 0.25, 0], ["Ga", "4g", 0.25, 0.25, 0.1795], ["Ga", "4g", 0.25, 0.25, 0.3394], ["Ga", "8m", 0.0003, 0.9997, 0.0823], ["Ga", "8m", 0.0643, 0.9357, 0.5724]], "relaxed_in": "r²SCAN", "starting_structure": "a measured one from the Crystallography Open Database", "slab": {"atoms": 90, "thickness_A": 14.3, "surface_cell": {"a": 6.07, "b": 19.64, "gamma": 90.0}}}, "values": {"surface_energy_J_per_m2": 1.08, "work_function_eV": 4.25, "tensile_surface_stress_averaged_over_directions_N_per_m": 1.4, "outer_atoms_move_out_from_slab_middle_A": {"Ga": -1.48}}, "ground_state": {"method": "r²SCAN", "program": "dft", "energy_above_hull_meV_per_atom": 2, "magnetic_order": "none"}, "notes_on_the_results": {"notes": ["Relaxing forms new Ga–Ga bonds of 2.70 Å in place of severed ones.", "It moves Ga atoms by up to 2.0 Å, so the values are of a face that has rearranged, and may no longer end as it was cut.", "The cut breaks 28.5 Ga–Ga (2.49 to 3.17 Å), 10.1 La–Ga (3.19 to 3.38 Å) and 3.4 Ni–Ga (2.49 to 2.50 Å) bonds per nm², for the two new faces together.", "Another cut of this face, which the learned potential puts about as low or lower, wasn't calculated to the end or failed a check."]}, "run_times": {"this_property": ["The learned potential PET-OMat, first guess at the structure, which DFT may not use (30 atoms): 12 s on 4 vCPUs (Intel Xeon).", "The learned potential PET-OMat, screening and relaxations of candidate slabs, 5 runs: from 90 s (at most 112 atoms, 1 face) to 5.1 min (at most 153 atoms, 5 faces) on 16 vCPUs, summing to 14 min.", "r²SCAN relaxation in a fixed cell, 6 runs (cell with vacuum): from 74 s (30 atoms, 36 k-points, 12 steps) to 13 min (90 atoms, 12 k-points, 16 steps) on 16 vCPUs (AMD EPYC), summing to 28 min.", "r²SCAN single point, 9 runs: from 23 s (30 atoms, 405 k-points) to 3.6 min (90 atoms, 27 k-points, cell with vacuum) on 16 vCPUs (AMD EPYC), summing to 16 min.", "Together these used 16 vCPU-hours.", "These runs were for 6 cuts of its faces together."]}}